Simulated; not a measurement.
{"formula": "ReF5", "space_group": "C2/c", "property": "orbital make-up of the electronic states", "method": {"name": "r²SCAN+rVV10, with Löwdin's projections of the states", "program": "our DFT code", "known_error": "In our tests on 61 crystals, our DFT code and VASP agreed within 0.05 eV on a centre and 1 point on a share nine times in ten, but another choice of orbitals often changes a share by 10 to 60% of itself, and typically moves a centre by 0.1 eV, or by 0.3 for an early metal's d and 0.7 for a metal's p."}, "notes": ["Our DFT code projects the states on free atoms' orbitals, made orthogonal by Löwdin's method, and our own script averages over energy, so counts and shares are approximate.", "A shell's centre is the mean energy of the middle 80% of its filled states, over all its element's atoms, and its marks are the means around their 10% and 90% points. Its count includes its share of the bonds, so a formally empty shell has one too.", "What a shell has below the lowest energy that is counted, as in the 2s bands of N, O and F, is left out, so its count can be short.", "Energies are from the valence-band top, and states are counted down to −12 eV. A shell may have gaps between its marks, so its centre is a mean and needn't be a level. Weight in a distant band can pull a mark far out, and the centre too.", "The shares of the highest filled and the lowest empty state are means over any states that are degenerate with them. Those within 0.3 eV can differ, since a flatter band nearby can outweigh that state.", "The rest of the states lies in shells that aren't named, such as most elements' outer s, or in no orbital, as between the atoms. Most metals' empty p shells aren't projected on, so their neighbours' counts and shares take in part of that weight.", "These states are calculated without spin–orbit coupling, which would split Re 5d.", "The remaining notes are on the crystal's structure and ground state.", "Without a U, the gap in r²SCAN+rVV10 of a compound with moments on an open d shell can be several times too narrow.", "With spin–orbit coupling a gap in r²SCAN+rVV10 is usually too narrow, so it needn't be nearer the real one than the gap without.", "The magnetic orders were compared without spin–orbit coupling, which is strong on Re, and can change which is lowest.", "r²SCAN+rVV10 can choose the wrong magnetic order, or give one to a crystal that really has none."], "caution": "The crystal's structure or ground state is in some doubt; see the notes after the results.", "structure": {"cell": {"a": 9.412, "b": 4.855, "c": 7.434, "beta": 113.49}, "sites": [["Re", "4a", 0, 0, 0], ["F", "4e", 0, 0.1532, 0.25], ["F", "8f", 0.0925, 0.3139, 0.9551], ["F", "8f", 0.193, 0.1514, 0.6403]], "relaxed_in": "r²SCAN+rVV10", "starting_structure": "a calculated one from the Alexandria database"}, "values": {"filled_shells": {"Re 5d": {"electrons_per_atom": 4.0, "centre_eV": -4.8, "lower_mark_eV": -7.9, "upper_mark_eV": -0.1}, "F 2p": {"electrons_per_atom": 5.4, "centre_eV": -5.05, "lower_mark_eV": -7.4, "upper_mark_eV": -3.5}}, "shares_within_0.3_eV_of_the_valence_band_top_percent": {"Re 5d": 62, "F 2p": 36, "the rest": 2}, "shares_within_0.3_eV_of_the_conduction_band_bottom_percent": {"Re 5d": 63, "F 2p": 35, "the rest": 2}, "shares_of_the_highest_filled_state_percent": {"Re 5d": 61, "F 2p": 37, "the rest": 2}, "shares_of_the_lowest_empty_state_percent": {"Re 5d": 63, "F 2p": 34, "the rest": 3}}, "ground_state": {"method": "r²SCAN+rVV10", "program": "our DFT code", "energy_above_hull_meV_per_atom": 18, "magnetic_order": "antiferromagnetic"}, "notes_on_the_results": {"notes": ["The remaining notes are on the crystal's structure and ground state.", "The crystal's relaxation moved far from the starting structure."]}, "run_times": {"this_property": ["Our DFT code, r²SCAN+rVV10 single point with density of states (12 atoms, 144 k-points, 1,352-point k-mesh for the density of states, spin-polarised): 74 s on 16 vCPUs (Intel Xeon)."]}}